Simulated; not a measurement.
{"formula": "NiCr2O4", "space_group": "I4_1md", "property": "the elastic constants, and the bulk, shear and Young's moduli", "method": {"name": "small strains, starting from the crystal as relaxed in r²SCAN", "program": "VASP 6.6.1", "run_in": "r²SCAN", "as_run": ["VASP strained the relaxed crystal, in r²SCAN."], "by_quantity": ["bulk modulus: r²SCAN, Hill's mean", "elastic constant C₁₁, elastic constant C₁₂, elastic constant C₁₃, elastic constant C₃₃, elastic constant C₄₄, elastic constant C₆₆: r²SCAN; in the listed cell's axes, as a mean over any domains of the calculated I4_1md structure"], "in_general": "The cell is strained slightly along each independent direction, its atoms are relaxed, and the elastic constants are read from the stresses, in the ground state's own method and magnetic order. The moduli are Hill's means for a dense polycrystal at 0 K. They say how a perfect crystal gives at first, and nothing of when it yields or breaks. Our DFT code, VASP or ABINIT gives the forces and stresses, and our own scripts fit the constants to them. Outside our DFT code they also relax the atoms, and they correct VASP's stress for its cutoff."}, "notes": ["VASP strained the relaxed crystal, in r²SCAN."], "structure": {"cell": {"a": 5.97, "c": 7.998}, "sites": [["Ni", "4a", 0, 0, 0], ["Cr", "8b", 0, 0.248, 0.6157], ["O", "8b", 0, 0.2151, 0.3672], ["O", "8b", 0, 0.275, 0.8622]], "relaxed_in": "r²SCAN", "starting_structure": "a measured one from the Crystallography Open Database"}, "values": {"bulk_modulus_in_GPa": 191, "shear_modulus_in_GPa": 62, "Young's_modulus_in_GPa": 168}, "notes_on_the_results": {"notes": ["Elastic constants in GPa (atoms relaxed under strains of about 1%, x along a and y in the plane of a and b): C₁₁ = 346, C₁₂ = 140, C₁₃ = 153, C₃₃ = 202, C₄₄ = 65.3, C₆₆ = 45.5.", "A polycrystal, by Hill's mean: bulk modulus 191 GPa, shear modulus 61.9 GPa, Young's modulus 168 GPa, Poisson's ratio 0.35."]}, "run_times": {"this_calculation": ["The learned potential PET-OMat, finite-difference Hessian to precondition DFT's relaxation, 5 runs (14 atoms): 12 to 13 s each on 4 vCPUs (AMD EPYC), summing to 63 s.", "VASP, r²SCAN relaxation in a fixed cell for the elastic constants, 2 runs (14 atoms, 5×5×5 k-mesh, spin-polarised, 4 steps): 14 to 18 min each on 32 vCPUs.", "VASP, r²SCAN relaxation in a fixed cell for the elastic constants, 3 runs (14 atoms, 5×5×5 k-mesh, spin-polarised): from 6.1 min (2 steps) to 18 min (5 steps) on 16 vCPUs, summing to 39 min.", "Together these used 27 vCPU-hours."]}}